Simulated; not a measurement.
{"formula": "CuGaSeS", "space_group": "I2_12_12_1", "property": "surface energy and band edges", "of": {"face": "(1 0 1)", "terminations": ["Se, with Ga at 0.64 Å beneath it as cut", "Cu, with S at 0.68 Å beneath it as cut"]}, "method": {"name": "r²SCAN on a slab, with HSE06 for the band edges that are marked so", "program": "dft", "known_error": "In our tests on ten faces, ionisation energies were on average 0.4 eV off in HSE06 and 0.8 in r²SCAN, and up to 1.1 and 1.7 too low (MgO), and seven faces' affinities 0.3 and 0.4 eV off on average, and up to 0.9 and 1.2; the surface energy is untested."}, "notes": ["The cut breaks 6.0 Cu–Se (2.42 Å), 3.0 Cu–S (2.28 Å) and 3.0 Ga–S (2.32 Å) bonds per nm², for the two new faces together.", "The slab's two sides differ, so its energy and stress are their means, and any pair of numbers is in the order of the terminations.", "The slab is bare and stoichiometric. A learned potential (PET-OMat) chose its cut and starting positions, from which r²SCAN relaxed it, with its middle held. A reconstruction may have been missed.", "The remaining notes are on the crystal's structure and ground state.", "r²SCAN puts Cu's and Ag's filled d levels too high, so such a compound's gap is typically 0.6 to 1.1 eV too narrow, and can close."], "caution": "Some of these results are doubtful; see the notes after them.", "structure": {"cell": {"a": 5.437, "b": 5.477, "c": 10.821}, "sites": [["Cu", "4c", 0, 0.25, 0.1101], ["Ga", "4c", 0, 0.25, 0.6216], ["Se", "4a", 0.7593, 0, 0.25], ["S", "4b", 0.25, 0.9949, 0]], "relaxed_in": "r²SCAN", "starting_structure": "a calculated one from the Materials Project", "slab": {"atoms": 40, "thickness_A": 24.3, "surface_cell": {"a": 5.48, "b": 6.65, "gamma": 114.3}}}, "values": {"mean_surface_energy_J_per_m2": 0.51, "ionisation_energy_eV": [5.18, 5.15], "electron_affinity_eV": [4.27, 4.24], "ionisation_energy_hse06_eV": [5.74, 5.73], "electron_affinity_hse06_eV": [4.0, 3.99], "mean_tensile_surface_stress_averaged_over_directions_N_per_m": -0.1, "outer_atoms_move_out_from_slab_middle_A": [{"Se": 0.04}, {"Cu": -0.92}]}, "ground_state": {"method": "r²SCAN", "program": "dft", "energy_above_hull_meV_per_atom": 8, "magnetic_order": "none"}, "notes_on_the_results": {"notes": ["Relaxing moves Cu atoms by up to 1.0 Å, so the values are of a face that has rearranged, and may no longer end as it was cut."]}, "run_times": {"this_property": ["The learned potential PET-OMat, first guess at the structure, which DFT may not use (8 atoms): 8 s on 4 vCPUs (AMD EPYC).", "The learned potential PET-OMat, screening and relaxations of candidate slabs, 3 runs (at most 128 atoms): from 52 s (1 face) to 2.8 min (14 faces) on 16 vCPUs, summing to 5.0 min.", "r²SCAN single point, 9 runs (cell with vacuum): from 32 s (24 atoms, 25 k-points) to 69 s (40 atoms, 30 k-points) on 16 vCPUs (AMD EPYC), summing to 8.0 min.", "r²SCAN single point, 6 runs: from 32 s (8 atoms, 225 k-points) to 44 s (24 atoms, 9 k-points, cell with vacuum) on 4 vCPUs (AMD EPYC), summing to 3.8 min.", "r²SCAN relaxation in a fixed cell, 6 runs (cell with vacuum): from 35 s (24 atoms, 16 k-points, 6 steps) to 68 s (40 atoms, 20 k-points, 4 steps) on 16 vCPUs (AMD EPYC), summing to 5.2 min.", "r²SCAN single point with band energies, 3 runs (40 atoms, cell with vacuum): from 84 s to 2.3 min (both of those: 30 k-points, bands at 29 k-points) on 16 vCPUs (AMD EPYC), summing to 5.6 min.", "r²SCAN single point with band energies, 2 runs (8 atoms, bands at 1 k-point): 18 s (5×5×5 k-mesh) and 18 s (128 k-points) on 4 vCPUs (AMD EPYC).", "HSE06 single point with band energies (8 atoms, 5×5×5 k-mesh, bands at 1 k-point): 46 s on 16 vCPUs (AMD EPYC).", "HSE06 single point, 3 runs (24 atoms, 9 k-points, cell with vacuum): 8.2 to 9.6 min each on 16 vCPUs (AMD EPYC), summing to 26 min.", "Together these used 14 vCPU-hours.", "These runs were for 3 cuts of its faces together."]}}